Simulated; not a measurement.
{"property": "XPS core-level shifts at a defect", "host": "monoclinic HfO₂", "formula": "HfO2", "space_group": "P2_1/c", "defect": "Sr on a site of Hf next to Ta on a site of Hf", "symbol": "Sr_Hf–Ta_Hf(-1)", "charge": -1, "series": ["Core-level shifts of Sr in monoclinic HfO₂", "Core-level shifts of Ta in monoclinic HfO₂", "Core-level shifts of the host's atoms around a guest on a site of Hf next to Ta on a site of Hf in monoclinic HfO₂"], "method": "Every value is calculated by DFT, and not measured, in the plane-wave PAW program VASP 6.6.1. The cell has 144 sites, on a lattice from r²SCAN in our DFT code, with one mean-value k-point, a cutoff of 410 eV and the PAW files Hf_sv_GW, O, Sr_sv and Ta_pv. The start is the lowest state of this charge in an earlier search of many sites, shapes and spins, in r²SCAN and HSE06. Its relaxation is in the meta-GGA r²SCAN, as a closed shell. That state's bonds, charges and core levels are used to choose at most three atoms, within 5.5 Å of the defect. On that structure, r²SCAN, the screened hybrid HSE06 and the GGA PBEsol give each one's binding energy as the difference of two total energies (ΔSCF), without and with a whole core hole. Its electron leaves the cell, the valence electrons relax, and the atoms and the other core electrons are held. The hole has no spin, and there is no spin–orbit coupling. Such an energy holds a constant of the PAW file, so only its shift is given, from a reference in the same supercell. Our own code aligns each cell with the perfect one by its far atoms' core levels, and takes out the potential of a charged defect's images, as Kumagai and Oba's point charges (Phys. Rev. B 89, 195205) in the crystal's calculated static permittivity. Bader charges are from critic2, with the smooth valence density summed in the whole density's basins, so they can differ from all-electron ones. The warm-ups start from neutral atoms' density, which in a charged cell draws a harmless warning from VASP's mixer (BRMIX).", "definitions": "A positive shift is to a higher binding energy. It's that between two peaks of one sample, with one Fermi level, in the limit of few defects. A defect that moves the Fermi level also moves all the peaks together, which isn't counted. A charged defect's own potential is counted, with no screening by free carriers or by a nearby defect of the other sign. The initial-state part is from the Kohn–Sham core level in the ground state, and the screening part is the rest, which is negative where the electrons screen the hole better than at the reference. The final state is the one that an SCF with a closed shell reached, and there are no satellites, widths or intensities. Few atoms lie beside a dilute defect, so a shift doesn't show that its peak could be seen. A small v is a vacancy.", "lab_check": "This method missed its lab check, whose mark was a mean miss of 25%. On 36 shifts of a host's atom with one or two known bonds changed, r²SCAN's mean miss was 0.63 eV, or 56% of the measured shifts' mean size (59% in HSE06 and 52% in PBEsol). Of the 34 that were measured at 0.3 eV or more, it gave 33 the right sign and 1 almost no shift, but it gave the smaller shift of Si–H in silicon the wrong sign. All are lines of O, C, Si, Ge or As, so no metal's line was checked, and none was measured at a lone defect in a bulk crystal. They are of the same bond at a surface, at an interface or in a film, where its strain, screening and charge differ. Our shift was too large in 13 of the 14 where our defect was charged (mostly O–H), and too small in 15 of the 22 where it was neutral. On 6 shifts between two forms of a guest, mostly in heavily doped or implanted samples, r²SCAN's mean miss was 2.55 eV (89%), with every sign right. Most of that miss is from two shifts in SiO₂ between forms of opposite charge, which it made about 2.5 times too large.", "known_error": "In our tests in r²SCAN, a cell about twice as large moved 35 shifts at 16 charged defects by a mean 0.02 eV (1.5% of their mean size) and at most 0.08, and 12 shifts at 6 neutral ones by a mean 0.04 eV (6%) and at most 0.15, at a deep defect in silicon. A cutoff of 600 eV with harder PAW files for the light elements moved 20 shifts by a mean 0.01 eV (0.7%). Like atoms' core levels in the perfect cells differ by up to 0.04 eV, and mostly by under 0.01, so a shift of under 0.1 eV means little. Searching 61 defects again, with three times the random moves, found a lower state at 7 of their 183 stable charges (4%).", "notes": ["In our test on one pair of gas molecules, the frozen core of this PAW file for Ta made the Ta 4f shift 16% larger than all-electron ΔSCF's in PySCF."], "lines": [{"line": "Sr 3d", "atom": "Sr1", "which": "the defect's own Sr", "neighbours_in_r²SCAN": "7 O at 2.28 to 2.46 Å", "Bader_charge_in_r²SCAN_e": 1.58, "against": "the line of Sr_Hf(-2) in the same crystal", "shift_eV": {"r²SCAN": 0.32, "HSE06": 0.33, "PBEsol": 0.31}, "agreement_between_methods": "The three methods agree on the sign. They span 0.02 eV, or 6% of their mean size.", "parts_in_r²SCAN_eV": {"initial_state": 0.31, "screening": 0.01}, "alignment_and_images_included_in_r²SCAN_eV": 0.13, "reference_sites_in_r²SCAN": [{"neighbours": "7 O at 2.27 to 2.46 Å", "Bader_charge_e": 1.57}]}, {"line": "Ta 4f", "atom": "Ta2", "which": "the defect's own Ta", "neighbours_in_r²SCAN": "7 O at 1.90 to 2.25 Å", "Bader_charge_in_r²SCAN_e": 2.91, "against": "the line of Ta_Hf(+1) in the same crystal", "shift_eV": {"r²SCAN": -0.63, "HSE06": -0.65, "PBEsol": -0.62}, "agreement_between_methods": "The three methods agree on the sign. They span 0.03 eV, or 5% of their mean size.", "parts_in_r²SCAN_eV": {"initial_state": -0.66, "screening": 0.03}, "alignment_and_images_included_in_r²SCAN_eV": -0.41, "reference_sites_in_r²SCAN": [{"neighbours": "7 O at 1.94 to 2.21 Å", "Bader_charge_e": 2.94}]}, {"line": "O 1s", "atom": "O4", "which": "the O whose bonds the defect changes most, or one of several such, which is on or near a site of its own, 1.9 Å from the nearest part of the defect", "neighbours_in_r²SCAN": "1 Ta at 1.94 Å, 1 Hf at 1.99 Å and 1 Sr at 2.28 Å", "Bader_charge_in_r²SCAN_e": -1.24, "against": "the line of O on the same kind of site in the perfect crystal", "shift_eV": {"r²SCAN": -0.25, "HSE06": -0.25, "PBEsol": -0.25}, "shift_from_the_mean_line_of_all_its_sites_eV": {"r²SCAN": -0.49, "HSE06": -0.51, "PBEsol": -0.49}, "agreement_between_methods": "The three methods agree on the sign. They span 0.00 eV, or 0% of their mean size.", "parts_in_r²SCAN_eV": {"initial_state": -0.21, "screening": -0.04}, "alignment_and_images_included_in_r²SCAN_eV": -0.28, "reference_sites_in_r²SCAN": [{"share": 0.5, "neighbours": "4 Hf at 2.14 to 2.25 Å", "Bader_charge_e": -1.35, "shift_from_the_mean_eV": 0.24}, {"is_this_atom's": true, "share": 0.5, "neighbours": "3 Hf at 2.04 to 2.14 Å", "Bader_charge_e": -1.29, "shift_from_the_mean_eV": -0.24}]}], "structure_in_r²SCAN": {"shape": "One Sr lies on a 7-fold site of Hf, with 7 O at 2.28 to 2.46 Å. One Ta lies on a 7-fold site of Hf, with 7 O at 1.90 to 2.25 Å. Those two atoms are 3.34 Å apart.", "largest_force_eV_per_Å": 0.03, "triplet_above_the_closed_shell_at_this_structure_and_k_point_eV": 4.35, "nearest_and_most_shifted_atoms": {"columns": "atom, x, y and z (Å from the defect's middle), Bader charge (e), and initial-state shift (eV; Hf 4f, O 1s, Sr 3d and Ta 4f) from its own site in the perfect crystal, or for one of the defect's own atoms from its reference", "rows": ["Sr1 -1.214 0.186 -1.130 +1.58 +0.31", "Ta2 1.215 -0.186 1.130 +2.91 -0.66", "O3 -0.336 0.909 1.050 -1.22 +0.04", "O4 0.763 -0.842 -0.642 -1.24 -0.21", "O5 0.068 -1.640 1.792 -1.26 +0.33", "O6 1.901 1.278 2.490 -1.33 +0.03", "O7 2.324 -1.172 2.706 -1.33 +0.13", "O8 2.941 -1.250 0.205 -1.33 -0.36", "O9 2.296 1.373 -0.073 -1.35 -0.12", "O10 -0.044 2.012 -1.830 -1.28 -0.92", "O11 -2.024 -1.359 -2.660 -1.34 -0.64", "O12 -2.463 -1.418 0.185 -1.33 -0.50", "O13 -2.902 1.485 0.038 -1.35 -0.60", "O14 -2.471 1.413 -2.845 -1.35 -0.66", "Hf15 0.798 -2.326 3.718 +2.64 -0.07", "Hf16 -3.488 -2.334 -1.526 +2.64 -0.23", "Hf17 -0.787 2.456 -3.682 +2.64 -0.37", "Hf18 1.669 2.884 -1.540 +2.62 -0.43", "O19 -4.310 -1.612 -3.405 -1.29 -0.39"]}, "references": {"Sr_Hf(-2)": "One Sr lies on a 7-fold site of Hf, with 7 O at 2.27 to 2.46 Å.", "Ta_Hf(+1)": "One Ta lies on a 7-fold site of Hf, with 7 O at 1.94 to 2.21 Å."}, "primitive_cell_Å": ["5.1136 0.0000 -0.0068", "0.0000 5.1816 0.0000", "-0.8647 0.0000 5.2237"], "supercell_matrix": [[-1, 2, -1], [1, 2, 1], [2, -1, -1]], "nearest_image_Å": 12.4}, "run_times": ["r²SCAN relaxation in VASP, with core levels and a triplet's single point, 3 runs (144 atoms): 762 to 1,126 s each on 16 vCPUs (AMD EPYC, Intel Xeon).", "r²SCAN relaxation of the perfect cell in VASP, with core levels and Bader charges (144 atoms): 341 s on 16 vCPUs (AMD EPYC).", "r²SCAN single point in VASP, and its Bader charges in critic2, 4 runs (144 atoms): 267 to 277 s each on 16 vCPUs (AMD EPYC, Intel Xeon).", "r²SCAN single points without a core hole and with each, in VASP, from a semilocal warm-up, 4 runs (144 atoms): 500 to 1,065 s each on 16 vCPUs (AMD EPYC, Intel Xeon).", "HSE06 single point without a core hole, in VASP, from a semilocal warm-up, 4 runs (144 atoms): 1,096 to 1,951 s each on 16 vCPUs (AMD EPYC, Intel Xeon).", "HSE06 single point with a core hole, in VASP, from a semilocal warm-up, 7 runs (144 atoms): 1,254 to 2,188 s each on 16 vCPUs (AMD EPYC, Intel Xeon).", "PBEsol single points without a core hole and with each, in VASP, from a semilocal warm-up, 4 runs (144 atoms): 265 to 612 s each on 16 vCPUs (AMD EPYC).", "PBEsol single point without a core hole, in VASP, from a semilocal warm-up (144 atoms): 222 s on 16 vCPUs (AMD EPYC)."]}